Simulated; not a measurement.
{"formula": "CaY2Se4", "space_group": "Cmcm", "property": "electric field gradients and quadrupole couplings", "method": {"name": "r²SCAN+rVV10", "program": "dft", "known_error": "In our tests on 74 crystals, 83 quadrupole couplings of various elements lay typically 10% from the measured ones, and within 25% four times in five, though small ones can be far off."}, "notes": ["The gradients are for atoms at rest. Vzz is the tensor's principal value of largest size. A coupling is the size of eQVzz/h, for the isotope's tabulated quadrupole moment Q (Stone, IAEA, INDC(NDS)-0833, 2021). A site's number counts its element's sites in the structure's order.", "The remaining notes are on the crystal's structure and ground state.", "The gap in r²SCAN+rVV10 is typically 20 to 30% too narrow, by our tests."], "caution": "Some of these results are doubtful; see the notes after them.", "values": {"sites": {"Ca": {"Vzz_1e21_V_per_m2": 2.73, "asymmetry": 0.42, "Vzz_axis": "along c", "isotope": "43Ca", "quadrupole_coupling_size_MHz": 2.69, "highest_NQR_line_MHz": 0.566}, "Y": {"Vzz_1e21_V_per_m2": -2.86, "asymmetry": 0.23}, "Se1": {"Vzz_1e21_V_per_m2": -4.57, "asymmetry": 0.48}, "Se2": {"Vzz_1e21_V_per_m2": -2.56, "asymmetry": 0.83}, "Se3": {"Vzz_1e21_V_per_m2": -3.52, "asymmetry": 0.07}}}, "structure": {"cell": {"a": 4.039, "b": 13.341, "c": 13.838}, "sites": [["Ca", "4c", 0, 0.1137, 0.25], ["Y", "8f", 0, 0.3657, 0.0709], ["Se", "4a", 0, 0, 0], ["Se", "4c", 0, 0.4595, 0.25], ["Se", "8f", 0, 0.2743, 0.619]], "relaxed_in": "r²SCAN+rVV10", "starting_structure": "a calculated one from the Alexandria database"}, "ground_state": {"method": "r²SCAN+rVV10", "program": "dft", "energy_above_hull_meV_per_atom": 16, "magnetic_order": "none"}, "notes_on_the_results": {"notes": ["Where the asymmetry is near 1, Vzz's sign and axis say little.", "The remaining notes are on the crystal's structure and ground state.", "The crystal lies 16 meV per atom above another structure of this formula, one built by analogy with a form of CaY₂S₄, in space group Pnma."]}, "run_times": {"this_property": ["r²SCAN+rVV10 single point with electric field gradients (14 atoms, 96 k-points): 42 s on 4 vCPUs (Intel Xeon)."]}}